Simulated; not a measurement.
{"what": "Modifying a surface, as before an etch: NH₂ replaced by F, on β-Si₃N₄(0001) with 6.0 NH₂ and 6.0 NH per nm²", "coverage": "6 exchanges in the cell, which is 4.0 per nm², or 2 for each (1×1) cell of the unreconstructed face", "series": "The coverage changes, through 1, 3, 6 and 9 in the cell.", "method": "Plane-wave PAW DFT in our DFT code, with a smooth cutoff centred on 570 eV, a Γ-centred 2×2 mesh, a dipole correction, and Gaussian smearing of 0.02 eV, extrapolated to zero. Slabs and gases were relaxed in r²SCAN+rVV10. RPBE, rev-vdW-DF2 and HSE06 are single points on the r²SCAN+rVV10 structures and lattice, and of those only rev-vdW-DF2 has dispersion. The cell keeps the untreated lattice, so a modified layer can be strained. Energies have no zero-point, thermal or spin–orbit terms, and none is a barrier. Each slab's energy had a search for lower electronic states, spin-polarised ones included (a lighter one in HSE06). Each gas is the lowest of a few shapes, in each functional's own lowest spin, which needn't be the measured ground state.", "starting_surface": "H₄₅N₆₉Si₄₅, over 149.9 Å². The slab was cut from the bulk crystal, with five atomic planes. Its lowest layers are held at the bulk's places, and their cut bonds are capped with H. Its top was annealed with the learned potential PET-MAD-S 1.6, and r²SCAN+rVV10 then chose among several forms. The crystal's own narrow channels run straight through the slab, to its held back.", "search": "Basin hopping with short anneals, on the learned potentials PET-MAD-XS and PET-MAD-S (1.6), which have no spin, tried 7,207 structures, with the added atoms on the surface, in its bonds and beneath it. The lowest structures with other added elements were also tried here, first on a learned potential. The surface's own atoms could move, but none was added or lost beyond the exchange, which fixes only the net composition. A structure didn't count if a molecule had come off (but for a hydride that hydrogen bonds hold), if two like added atoms had bonded, if one lay among the held atoms, or if it stood over 6 Å above the starting top. DFT calculated 16 of them and relaxed 6, with PET-MAD-S choosing the optimiser's steps. The lowest in this cell needn't be the real surface's form, nor one that it can reach.", "known_errors": "This surface's values haven't been checked against measurements. On elemental metals, r²SCAN+rVV10 overbound 14 measured adatoms by a mean 12% of their bonds (0.41 eV), and RPBE erred by 5%. Against nine measured enthalpies of reactions among main-group gases, the bare electronic energies were off by a mean 2% (0.16 eV) in r²SCAN+rVV10, 8% in RPBE, 5% in rev-vdW-DF2 and 2% in HSE06. Against four of tungsten's fluorides, which also lack spin–orbit coupling, r²SCAN+rVV10 overbound by a mean 7% (0.9 eV). Removal energies haven't been checked against measurements, and aren't etch rates. They can jump by several eV between coverages, with how well the hole heals. Of about 1,600 whose remaining atoms another calculation also reached, a fifth were over 10% lower with the rest in its lowest known form. RPBE's removal energies can be far below the others'. In one test each on Si, TiN and HfO₂, relaxing the slabs in RPBE at its own volume raised them by 1, 5 and 19% (up to 0.65 eV), which closed under a fifth of that difference. A second search, twice as hard and from another seed, ended over 0.05 eV a cell above or below the first in 3 of 78 plain overlayers, and in 33 of 76 rebuilt layers. Those 33 differed by a median 3% of the mean reaction energy (0.04 eV), and four by over 10%. On the same structures and one k-point, VASP differed from our DFT code by a mean 0.7% in both 173 reaction energies (0.01 eV) and 100 removal energies (0.03 eV).", "lowest_structure_in_r²SCAN+rVV10": "The added atoms lie on the surface, and break none of its back bonds.", "reaction_energies_eV (negative is downhill)": [{"reaction": "NH₂(surface) + HF(g) → F(surface) + NH₃(g)", "mean_from_the_starting_surface": {"r²SCAN+rVV10": -1.05, "RPBE": -1.14, "rev-vdW-DF2": -0.96, "HSE06": -1.07}, "methods_on_its_sign": "they agree", "mean_from_3_to_6_in_the_cell": {"r²SCAN+rVV10": -1.02, "RPBE": -1.09, "rev-vdW-DF2": -0.92, "HSE06": -1.03}}, {"reaction": "NH₂(surface) + 1/2 F₂(g) → F(surface) + 1/2 N₂(g) + H₂(g)", "mean_from_the_starting_surface": {"r²SCAN+rVV10": -2.87, "RPBE": -3.03, "rev-vdW-DF2": -2.83, "HSE06": -2.86}, "methods_on_its_sign": "they agree"}], "taking_off_an_atom": {"about": "The energy to take one atom of the surface into the gas, alone or with ligands from within 5 Å. PET-MAD-S ranked up to 12 unlike atoms that have enough within that reach, mostly with only their own and the nearest others, and DFT relaxed what the easiest of those left behind. That had no further search, so each value is an upper bound on its reaction's energy in this cell. A lone atom was taken from a modified site. Bonds and moves are net changes, since a like atom can drop into the hole. Only these products were tried.", "from_this_surface": [{"leaves_as": "SiF₄(g)", "its_unpaired_electrons_in_r²SCAN+rVV10": 0, "energy_eV": {"r²SCAN+rVV10": 12.9, "RPBE": 10.17, "rev-vdW-DF2": 11.82, "HSE06": 12.27}, "methods_on_the_sign": "they agree", "bonds_cut": {"Si–N": 4, "Si–F": 4}, "net_bonds_gained_by_the_rest": {"Si–N": 1}, "its_ligands": "It had none of its 4 ligands, and took 4 from other atoms.", "atoms_tried": 1, "largest_move_of_the_rest_Å": 2.78}]}, "the_modified_layer": {"about": "All in r²SCAN+rVV10, as means over each group. For the surface's own atoms, two numbers are the values before and after the modification. Bonds are judged by distance. A back bond joins two of the starting surface's atoms, other than H and terminal groups, and counts as broken once it's 25% longer or another atom has gone into it. ICOHP (more negative for a stronger covalent bond, and not a bond energy) and the bond order ICOBI come from our DFT code's own, still provisional projection, and compare only between bonds of the same elements. Bader's charges are left out where their basins are in doubt. Löwdin's depend on the projection, and show only trends.", "added_atoms": [{"atoms": "6 F, bonded to 1 Si", "height_over_those_Å": 1.28, "Bader_charge_e": -0.89, "Löwdin_charge_e": -0.49, "F–Si": {"length_Å": 1.601, "ICOHP_eV": -8.66, "ICOBI": 0.64}}], "lowest_and_highest_added_atom_over_the_starting_top_Å": [-1.03, -1.02], "mean_distance_to_the_nearest_like_added_atom_Å": {"F": 4.16}, "the_surface's_atoms": [{"atoms": "6 Si, bonded to 1 F of the added atoms", "rise_Å": -0.04, "Bader_charge_e": [3.22, 3.27], "change_of_Löwdin_charge_e": 0.15, "back_bonds_an_atom": {"before": 3.0, "kept": 3.0}, "kept_back_bonds": {"to": "N", "length_Å": [1.723, 1.709], "ICOHP_eV": [-8.21, -8.42], "ICOBI": [0.793, 0.807]}}], "broken_back_bonds_in_the_cell": 0}, "levels_eV": {"about": "The edges are the highest filled and lowest empty levels on the mesh, from the vacuum over the top face. The whole slab's are often states of its untreated back, so the upper half's take only levels with a third or more of their weight above about the starting slab's middle, and can jump by 1 eV or more as a level crosses that share. They are a thin slab's, which may be surface states, and aren't the bulk's ionisation energy or electron affinity.", "edges": {"r²SCAN+rVV10": {"before": {"whole_slab": [-4.25, -0.52], "upper_half": [-4.41, -0.52]}, "after": {"whole_slab": [-5.45, -0.78], "upper_half": [-5.51, -0.61]}}, "HSE06": {"before": {"whole_slab": [-4.84, -0.63], "upper_half": [-5.01, -0.63]}, "after": {"whole_slab": [-6.09, -1.03], "upper_half": [-6.16, -0.69]}}}, "rise_of_the_vacuum_level_over_the_held_atoms'_potential": {"r²SCAN+rVV10": 1.23, "RPBE": 1.19, "rev-vdW-DF2": 1.19, "HSE06": 1.27}}, "other_structures": {"others_that_r²SCAN+rVV10_relaxed_to_within_0.01_to_0.2_eV_a_cell": 4, "some_with_other_sites_or_bonds (which needn't be the next lowest)": [{"r²SCAN+rVV10_energy_above_this_one_eV_a_cell": 1.19, "added_atoms": "6 F bonded to 1 Si. Broken bonds of the surface's own: 1. New ones: 1."}]}, "structure": {"about": "Relaxed in r²SCAN+rVV10, in Cartesian Å, and without its 81 deepest atoms.", "cell": [[13.158, 0.0, 0.0], [-6.579, 11.395, 0.0], [0.0, 0.0, 29.0]], "added": ["F 2.03 9.00 10.26", "F 6.78 8.93 10.26", "F 4.35 4.86 10.26", "F 2.04 1.40 10.25", "F -2.23 8.66 10.25", "F 6.77 1.33 10.25"], "others": ["H 10.38 0.84 11.27", "H 8.69 5.79 11.27", "H 0.67 4.77 11.27", "H -0.45 5.84 10.67", "H 8.32 4.29 10.66", "H 11.87 1.26 10.66", "N 0.16 5.07 10.45", "N 8.68 5.20 10.45", "N 10.89 1.12 10.45", "H 4.61 1.97 9.80", "H -4.01 10.60 9.80", "H -0.60 10.22 9.80", "H 4.68 9.55 9.80", "H 2.54 6.88 9.80", "H 5.93 6.36 9.80", "H 9.47 2.70 9.65", "H -2.40 5.65 9.65", "H -0.49 3.05 9.65", "N 2.20 11.39 9.15", "N 8.77 7.59 9.15", "N 2.19 3.81 9.15", "Si 8.11 5.99 9.03", "Si 10.50 0.23 9.03", "Si 1.13 5.18 9.03", "Si 1.56 9.82 8.98", "Si 3.88 4.03 8.98", "Si 7.73 8.94 8.98", "Si -2.70 7.82 8.97", "Si 1.54 2.23 8.97", "Si 7.74 1.35 8.97", "N -1.99 6.28 8.96", "N 8.72 2.73 8.96", "N -0.15 2.39 8.96", "N 4.60 2.50 8.94", "N -4.47 10.33 8.94", "N -0.13 9.96 8.94", "N 4.61 10.07 8.93", "N 2.13 6.55 8.93", "N 6.42 6.17 8.93", "N 4.39 0.00 7.68", "N -2.19 3.80 7.68", "N 4.39 7.60 7.64", "Si 9.24 3.60 7.57", "Si -1.50 5.39 7.57", "Si -1.16 2.40 7.57", "Si -3.92 11.19 7.57", "Si 5.07 1.59 7.57", "Si -1.16 10.00 7.57", "Si 2.67 7.40 7.56", "Si 5.08 9.18 7.56", "Si 5.41 6.21 7.56", "N 8.55 5.18 7.56", "N 0.21 5.20 7.56", "N 10.97 1.01 7.56", "N 6.79 1.39 7.54", "N 1.98 1.39 7.54", "N -2.19 8.62 7.54", "N 1.99 9.00 7.53", "N 6.80 8.97 7.53", "N 4.37 4.83 7.53"]}, "run_times": ["r²SCAN+rVV10 relaxation of the starting surface in our DFT code, with other functionals' single points (159 atoms): 418 s on 16 vCPUs (AMD EPYC).", "r²SCAN+rVV10 relaxations of a gas in our DFT code, with other functionals' single points, 6 runs (2 to 5 atoms): 29 to 1,851 s each on 8 vCPUs (AMD EPYC).", "relaxations with the treatment undone, on the learned potential PET-MAD-S (1.6): 538 s on 16 vCPUs (Intel Xeon).", "HSE06 single points in our DFT code, from r²SCAN+rVV10's states (159 atoms): 39 s on one H100.", "basin hopping on the learned potentials PET-MAD-XS and PET-MAD-S (1.6), 2 runs (147 atoms): 4,949 to 5,466 s each on 16 vCPUs (AMD EPYC).", "r²SCAN+rVV10 relaxations of a coverage's candidates in our DFT code, with other functionals' single points (147 atoms): 1,751 s on 16 vCPUs (AMD EPYC).", "relaxations with a learned potential, and not DFT (147 atoms): 1 s on one shared H100.", "r²SCAN+rVV10 relaxations of the surfaces that products leave behind, in our DFT code, with other functionals' single points (142 atoms): 1,002 s on 16 vCPUs (AMD EPYC).", "HSE06 single points in our DFT code, from r²SCAN+rVV10's states (147 atoms): 55 s on one H200."]}